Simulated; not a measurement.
{"formula": "Sc2O3", "space_group": "Ia-3", "property": "surface energy and band edges", "of": {"face": "(2 0 1)", "termination": "O, with Sc at 0.83 Å, ScO2 at 0.98 Å, 2 O at 1.24 Å and O at 1.51 Å beneath it as cut"}, "method": {"name": "r²SCAN on a slab", "program": "our DFT code", "known_error": "In our r²SCAN tests on ten faces, ionisation energies were 0.8 eV too low on average and up to 1.7 (MgO and ZnO), and seven faces' affinities 0.4 eV off on average and up to 1.2; the surface energy is untested."}, "notes": ["The band edges are the crystal's own, and leave out the face's states in the gap.", "The cut isn't flat, but goes round some atoms.", "The cut breaks 20.3 Sc–O (2.08 to 2.16 Å) bonds per nm², for the two new faces together.", "The slab is bare and stoichiometric. A learned potential (PET-OMat) chose its cut and starting positions, from which r²SCAN relaxed it, with its middle held. A reconstruction may have been missed.", "The remaining notes are on the crystal's structure and ground state.", "The gap in r²SCAN is typically 20 to 30% too narrow, by our tests."], "caution": "The crystal's structure or ground state is in some doubt; see the notes after the results.", "values": {"surface_energy_J_per_m2": 2.05, "ionisation_energy_eV": 6.67, "electron_affinity_eV": 2.23, "gap_at_face_eV": 3.58, "filled_surface_states_above_valence_top_eV": 0.75, "empty_surface_states_below_conduction_bottom_eV": 0.11, "tensile_surface_stress_averaged_over_directions_N_per_m": -0.7, "outer_atoms_move_out_from_slab_middle_A": {"O": -0.08}}, "structure": {"cell": {"a": 9.836}, "sites": [["Sc", "8a", 0, 0, 0], ["Sc", "24d", 0.2859, 0, 0.25], ["O", "48e", 0.0955, 0.1415, 0.6311]], "relaxed_in": "r²SCAN", "starting_structure": "a measured one from the Crystallography Open Database", "slab": {"atoms": 320, "thickness_A": 17.6, "surface_cell": {"a": 9.84, "b": 21.99, "gamma": 90.0}}}, "ground_state": {"method": "r²SCAN", "program": "our DFT code", "energy_above_hull_meV_per_atom": 0, "magnetic_order": "none"}, "notes_on_the_results": {"notes": ["A calculation of the band edges in HSE06 failed.", "The remaining notes are on the crystal's structure and ground state.", "Only estimates put some other structures of this formula higher, so one may still be lower. They rest partly on a stored DFT result in ABINIT's r²SCAN, shifted by a fit to the scale of our DFT code's r²SCAN, and partly on a structure that a learned potential relaxed, and DFT didn't."]}, "run_times": {"this_property": ["The learned potential PET-OMat, first guess at the structure, which DFT may not use (40 atoms): 11 s on 4 vCPUs (AMD EPYC).", "The learned potential PET-OMat, screening and relaxations of candidate slabs, 5 runs: from 13 s (at most 128 atoms) to 3.3 min (at most 200 atoms, 5 faces) on 16 vCPUs, summing to 10 min.", "Our DFT code, r²SCAN relaxation in a fixed cell, 5 runs (cell with vacuum): from 1.8 min (80 atoms, 4 k-points, 4 steps) to 16 min (200 atoms, 2 k-points, 5 steps) on 16 vCPUs, summing to 46 min.", "Our DFT code, r²SCAN relaxation in a fixed cell (320 atoms, 2 k-points, cell with vacuum, 5 steps): 23 min on 32 vCPUs (AMD EPYC).", "Our DFT code, r²SCAN single point, 11 runs: from 12 s (40 atoms, 33 k-points) to 33 min (320 atoms, 3 k-points, cell with vacuum) on 16 vCPUs, summing to 57 min.", "Our DFT code, r²SCAN single point (40 atoms, 36 k-points): 38 s on 4 vCPUs (AMD EPYC).", "Our DFT code, r²SCAN single point with band energies, 2 runs (cell with vacuum): 10 min (240 atoms, 4 k-points, bands at 6 k-points) and 15 min (120 atoms, 9 k-points, bands at 20 k-points) on 16 vCPUs (AMD EPYC).", "Our DFT code, r²SCAN single point with band energies (40 atoms, 3×3×3 k-mesh, bands at 1 k-point): 16 s on 4 vCPUs (AMD EPYC).", "Our DFT code, r²SCAN single point with band energies (320 atoms, 3 k-points, bands at 9 k-points, cell with vacuum): 36 min on 32 vCPUs (Intel Xeon).", "Our DFT code, HSE06 single point with band energies (40 atoms, 3×3×3 k-mesh, bands at 1 k-point): 2.2 min on 16 vCPUs (AMD EPYC).", "Our DFT code, HSE06 single point, 2 runs (cell with vacuum): 14 min (160 atoms, 1 k-point) and 24 min (80 atoms, 4 k-points) on 16 vCPUs (AMD EPYC).", "Our DFT code, HSE06 single point, out of memory (200 atoms, 2 k-points, cell with vacuum): 63 s on 16 vCPUs (AMD EPYC).", "Together these used 80 vCPU-hours.", "These runs were for 3 cuts of its faces together."]}}